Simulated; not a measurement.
{"formula": "Zr5Sn3S", "space_group": "P6_3/mcm", "property": "surface energy and work function", "of": {"face": "(1 0 -1 0)", "termination": "Sn, with Zr at 0.49 Å beneath it as cut"}, "method": {"name": "r²SCAN on a slab", "program": "dft", "known_error": "In our r²SCAN tests, work functions were 0.2 eV too low on average and up to 0.7 (37 faces of 16 crystals), and five elements' mean surface energies within 21% of measurement; compounds' are untested."}, "notes": ["The surface stress is rough: in our test on one face of a metal, it went from 0.8 to 1.9 N/m with the mesh and the thickness.", "The cut breaks 23.4 Zr–Sn (2.98 to 3.01 Å) and 15.6 Zr–Zr (3.58 Å) bonds per nm², besides 7.8 Sn–Sn (3.45 Å) contacts, for the two new faces together.", "The slab is bare and stoichiometric. A learned potential (PET-OMat) chose its cut and starting positions, from which r²SCAN relaxed it. A reconstruction may have been missed, and no other thickness was tried.", "The values leave out spin–orbit coupling."], "structure": {"cell": {"a": 8.556, "c": 5.989}, "sites": [["Zr", "4d", "1/3", "2/3", 0], ["Zr", "6g", 0.2522, 0, 0.25], ["Sn", "6g", 0.6004, 0, 0.25], ["S", "2b", 0, 0, 0]], "relaxed_in": "r²SCAN", "starting_structure": "a calculated one from the Materials Project", "slab": {"atoms": 36, "thickness_A": 14.8, "surface_cell": {"a": 5.99, "b": 8.56, "gamma": 90.0}}}, "values": {"surface_energy_J_per_m2": 1.67, "work_function_eV": 4.37, "tensile_surface_stress_averaged_over_directions_N_per_m": 3.1, "outer_atoms_move_out_from_slab_middle_A": {"Sn": 0.08}}, "ground_state": {"method": "r²SCAN", "program": "dft", "energy_above_hull_meV_per_atom": 0, "magnetic_order": "none"}, "run_times": {"this_property": ["The learned potential PET-OMat, first guess at the structure, which DFT may not use (18 atoms): 9 s on 4 vCPUs (Intel Xeon).", "The learned potential PET-OMat, screening and relaxations of candidate slabs, 3 runs (at most 112 atoms): from 51 s (1 face) to 4.3 min (11 faces) on 16 vCPUs (AMD EPYC), summing to 6.4 min.", "r²SCAN relaxation in a fixed cell, 3 runs (cell with vacuum, 6 steps): from 4 s (36 atoms, 35 k-points) to 7 s (90 atoms, 12 k-points) on one H100 GPU, summing to 18 s.", "r²SCAN relaxation in a fixed cell (36 atoms, 25 k-points, cell with vacuum, 5 steps): 25 s on 16 vCPUs (AMD EPYC).", "r²SCAN single point, 5 runs: from 37 s (36 atoms, 70 k-points, cell with vacuum) to 2.5 min (90 atoms, 24 k-points, cell with vacuum) on 16 vCPUs (AMD EPYC), summing to 7.2 min.", "r²SCAN single point, 3 runs: from 31 s (18 atoms, 539 k-points) to 1.8 min (18 atoms, 630 k-points) on 4 vCPUs, summing to 3.9 min.", "r²SCAN relaxation in a fixed cell (36 atoms, 25 k-points, cell with vacuum, 5 steps): 33 s on 16 vCPUs (AMD EPYC).", "r²SCAN single point (36 atoms, 49 k-points, cell with vacuum): 34 s on 16 vCPUs (AMD EPYC).", "Together these used 4.3 vCPU-hours and 18 s of an H100.", "These runs were for 5 cuts of its faces together."]}}